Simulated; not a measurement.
{"series": "the passivants of one bond (at As100–As103, one of the stack's own As–As bonds) in a stack of Al₂O₃ on As-terminated In₀.₅Ga₀.₅As(001), by the passivant", "what_changes": "the passivant", "about": "These values are gathered from the members' own records, and the series may have further members that aren't given here. A pair of members is compared in the methods that have both. The methods disagree on it if two put it in opposite orders, each by more than any stated margin, and it's otherwise too close to tell if one is within that margin. Signs are counted likewise. A percentage is null where the mean size is within the margin. Agreement between methods doesn't show that they're right.", "quantities": [{"quantity": "the binding energy against the free atoms or radicals, in eV, with the Fermi level at mid-gap in In₀.₅Ga₀.₅As", "methods_and_checks": ["Plane-wave PAW DFT, with waves that fade out about a cutoff of 510 eV and end at 561, the one k-point (¼, ¼, ¼) and 0.01 eV of Gaussian smearing. The meta-GGA r²SCAN and the screened hybrid HSE06 each relaxed all the atoms, at a fixed lattice. The learned potential PET-MAD proposed the forms. Each defect is in its lowest held charge, and a group such as OH is whole unless a note says otherwise. A layer's band edges are calculated apart, in the same functional on a k-mesh, and lined up by the potential at its inner atoms. They are the bulk material's, and lack a thin layer's confinement, though a monolayer's are those of the lone sheet. A crystal's have r²SCAN's shift from spin–orbit coupling, which nothing else has, and a glass's lie in the tails of its bands. Against 10 measured activation energies of H₂'s reaction with dangling bonds and of the H's loss, with zero-point terms, HSE06 was 0.35 eV off on average (16% of their size). That missed our marks, but beat predicting no change between like cases. The others' mean misses were: HISS 0.36 eV (17%), r²SCAN 0.39 eV (18%). At the Si and Ge of a channel, its barriers counted from H₂ in the gas were on average 0.33 eV too low (21%), and its energies to free an H atom 0.48 eV too high (18%). Some of the measured barriers count from H₂ dissolved in the oxide, which could move that first error by 0.1 eV (6%) either way. Those are all in Si, SiGe, SiC or SiO₂, and no other material's, passivant's or step's energy was checked. r²SCAN's anharmonic X–H stretches were on average 2.6% from 12 measured ones, some of them on free surfaces. That failed our check, as it did no better between like cases than predicting no change. Against 10 measured levels of dangling bonds at Si and SiC under SiO₂, HSE06 was 0.58 eV off on average (28% of the gap). That failed our check, as it did no better between like cases than predicting no change. On Si its +1/0 levels were on average 0.31 eV too low (28%), and its 0/−1 levels 0.13 eV too high (12%). On SiC those of a C adatom over a second-layer C, which may not be the measured centre, were 2.01 eV too high (62%). Against 46 measured levels of main-group defects in bulk crystals, placed in the middle of such stacks' channels, HSE06 gave a value for 43, and was 0.13 eV off on average (7% of the gap). That missed our marks, but beat predicting no change between like cases. Against 24 measured levels of transition metals placed likewise, HSE06 was 0.18 eV off on average (13% of the gap). That passed our check. Against 9 measured levels in insulators, which are less surely assigned, HSE06 gave a value for 7, and was 0.54 eV off on average (8% of the insulator's calculated gap), mostly too low. That missed our marks, but beat predicting no change between like cases. Against 36 measured valence offsets at insulators, HSE06 was 0.73 eV off on average (36% of their size), mostly too low. That missed our marks, but beat predicting no change between like cases. HSE06's isotropic hyperfine couplings were a median of 22% from 9 measured ones. That missed our marks, but beat predicting no change between like cases. For Al₂O₃ on As-terminated In₀.₅Ga₀.₅As(001), the HSE06 barrier for holes from In₀.₅Ga₀.₅As into amorphous Al₂O₃, as a mean over its interfaces, is 1.17 eV (44%) over one laboratory's measurement. For Al₂O₃ on As-terminated In₀.₅Ga₀.₅As(001), the HSE06 barrier for electrons from the valence edge of In₀.₅Ga₀.₅As into amorphous Al₂O₃, as a mean over its interfaces, is 1.76 eV (52%) under the median of 2 laboratories' measurements. On Al₂O₃ on As-terminated In₀.₅Ga₀.₅As(001): Its faces' As was allowed to bond to the film's metal but not to O, which sets a large dipole. Seven As atoms there are threefold. In HSE06 the film's bands, and probably its defects' levels with them, lie 1.7 eV lower against the channel than on a cation-terminated (001) face, and the barrier for electrons is 1.1 eV in place of 2.8. Measured barriers are nearer the latter."], "members": [{"member": "2 F", "note": "In HSE06's charge +2 the passivant has left the defect's own atoms, and bonds to Ga96, Al171 and Al225. In HSE06's charge +1 the passivant has left the defect's own atoms, and bonds to Ga96, Al171 and Al225. In HSE06's charge 0 the passivant has left the defect's own atoms, and bonds to Al114 and Al180. In HSE06's charge −1 the passivant has left the defect's own atoms, and bonds to Al114 and Al180. In HSE06's charge −2 the passivant has left the defect's own atoms, and bonds to Al114, Al171 and Al180. In HSE06's charge 0 and −1 the named bond is still whole, and another has broken. With the passivant: In HSE06 these atoms have left their sites in the clean stack, by up to 2.2 Å: in charge +2 and +1, Ga96 and As103; in charge 0, As97, As102 and O246; in charge −1, As102 and O246; in charge −2, O246. The energies and levels of such a charge include that rearrangement. With the passivant: In HSE06's charge 0 the stack has rebonded well beyond the defect, and an atom over 5 Å away has moved by over 1 Å. Its energy and levels include that rearrangement.", "HSE06": 9.55, "HISS": 9.9, "r²SCAN": 10.01}, {"member": "2 H", "note": "At mid-gap HSE06 has the charge 0 when bare, and +2 with the passivant. With the passivant: In HSE06 these atoms have left their sites in the clean stack, by up to 1.6 Å: in charge +2, As100. The energies and levels of such a charge include that rearrangement.", "HSE06": 4.51, "HISS": 4.68, "r²SCAN": 4.53}, {"member": "Cl", "note": "At mid-gap HSE06 has the charge 0 when bare, and −1 with the passivant. In HSE06's charge 0 the passivant has left the defect's own atoms, and bonds to Al135. In HSE06's charge −1 the passivant has left the defect's own atoms, and bonds to Al135. With the passivant: In HSE06 these atoms have left their sites in the clean stack, by up to 1.6 Å: in charge +2, +1, 0 and −1, As100. The energies and levels of such a charge include that rearrangement. With the passivant: In charge −1 the atoms ended in different forms in HSE06 and r²SCAN, so part of their difference is one of structure.", "HSE06": 3.0, "HISS": 3.17, "r²SCAN": 3.26}, {"member": "F", "note": "At mid-gap HSE06 has the charge 0 when bare, and −1 with the passivant. In HSE06's charge +1 the passivant has left the defect's own atoms, and bonds to Al117 and Al119. In HSE06's charge 0 the passivant has left the defect's own atoms, and bonds to Al114 and Al210. In HSE06's charge −1 the passivant has left the defect's own atoms, and bonds to Al114 and Al210. With the passivant: In HSE06 these atoms have left their sites in the clean stack, by up to 1.6 Å: in charge +1, 0 and −1, As100. The energies and levels of such a charge include that rearrangement.", "HSE06": 5.11, "HISS": 5.26, "r²SCAN": 5.46}, {"member": "H", "note": "At mid-gap HSE06 has the charge 0 when bare, and +1 with the passivant. With the passivant: In HSE06 these atoms have left their sites in the clean stack, by up to 1.5 Å: in charge +2 and +1, As100. The energies and levels of such a charge include that rearrangement.", "HSE06": 2.62, "HISS": 2.76, "r²SCAN": 2.64}, {"member": "H and F", "note": "In HSE06's charge +2 the named bond is still whole, and another has broken. With the passivant: In HSE06 these atoms have left their sites in the clean stack, by up to 1.7 Å: in charge +2, As97 and As102; in charge +1 and 0, As100. The energies and levels of such a charge include that rearrangement. With the passivant: In charge +1 the atoms ended in different forms in HSE06 and r²SCAN, so part of their difference is one of structure.", "HSE06": 7.46, "HISS": 7.8, "r²SCAN": 7.77}, {"member": "H and OH", "note": "With the passivant: In HSE06 these atoms have left their sites in the clean stack, by up to 1.5 Å: in charge 0, As100. The energies and levels of such a charge include that rearrangement.", "HSE06": 6.37, "HISS": 6.71, "r²SCAN": 6.59}, {"member": "N", "note": "With the passivant: In HSE06 these atoms have left their sites in the clean stack, by up to 1.7 Å: in charge +1, As100 and As103; in charge 0, As100. The energies and levels of such a charge include that rearrangement. With the passivant: In charge −1 the atoms ended in different forms in HSE06 and r²SCAN, so part of their difference is one of structure.", "HSE06": 3.38, "HISS": 3.37, "r²SCAN": 3.57}, {"member": "NH", "note": "In HSE06's charge +2 the passivant has left the defect's own atoms, and bonds to In95, Ga96 and Al171. With the passivant: In HSE06 these atoms have left their sites in the clean stack, by up to 3.2 Å: in charge +2, +1 and 0, As103. The energies and levels of such a charge include that rearrangement. With the passivant: In charge 0 the atoms ended in different forms in HSE06 and r²SCAN, so part of their difference is one of structure.", "HSE06": 3.42, "HISS": 3.49, "r²SCAN": 3.46}, {"member": "O", "note": "At mid-gap HSE06 has the charge 0 when bare, and −2 with the passivant. In HSE06's charge −1 the passivant has left the defect's own atoms, and bonds to In95 and Al171. In HSE06's charge −2 the passivant has left the defect's own atoms, and bonds to In95, Al171 and Al180. With the passivant: In HSE06's charge −2 every held start rebonded, so that the defect left the site at which it was made, or spread into the glass. A level to a charge that stayed includes that rearrangement, which needn't be undone when the carrier returns. With the passivant: In r²SCAN charge −1 lies 1.04 eV lower, by its relaxation alone, once the defect has moved to a site nearby, which isn't counted here. With the passivant: In HSE06 these atoms have left their sites in the clean stack, by up to 1.6 Å: in charge 0 and −1, As103. The energies and levels of such a charge include that rearrangement. With the passivant: In charge 0 the atoms ended in different forms in HSE06 and r²SCAN, so part of their difference is one of structure.", "HSE06": 5.11, "HISS": 5.13, "r²SCAN": 5.57}, {"member": "S", "note": "In HSE06's charge +2 the passivant has left the defect's own atoms, and bonds to In95, Ga96 and Al171. In HSE06's charge +1 the passivant has left the defect's own atoms, and bonds to In95, Ga96 and Al171. In HSE06's charge 0 the passivant has left the defect's own atoms, and bonds to In95, Ga96 and Al171. With the passivant: In HSE06 these atoms have left their sites in the clean stack, by up to 4.0 Å: in charge +2 and +1, As103; in charge 0, As103 and As104. The energies and levels of such a charge include that rearrangement.", "HSE06": 3.37, "HISS": 3.32, "r²SCAN": 3.63}], "agreement": {"margin": 0.05, "all methods": {"on_each_member's_sign": {"agree": 11, "disagree": 0}, "on_each_pair's_order": {"agree": 51, "disagree": 3, "too_close_to_tell": 1}}, "HISS against HSE06": {"on_each_member's_sign": {"agree": 11, "disagree": 0}, "on_each_pair's_order": {"agree": 51, "disagree": 0, "too_close_to_tell": 4}, "mean_difference": 0.154, "mean_absolute_difference_as_percent_of_the_mean_size": 3.4, "mean_absolute_difference_in_changes_between_members_as_percent_of_their_mean_size": 6.9}, "r²SCAN against HSE06": {"on_each_member's_sign": {"agree": 11, "disagree": 0}, "on_each_pair's_order": {"agree": 51, "disagree": 0, "too_close_to_tell": 4}, "mean_difference": 0.235, "mean_absolute_difference_as_percent_of_the_mean_size": 4.8, "mean_absolute_difference_in_changes_between_members_as_percent_of_their_mean_size": 7.8}}}, {"quantity": "the energy that passivation takes up, in eV, with atoms exchanged with their elements and the Fermi level at mid-gap in In₀.₅Ga₀.₅As", "methods_and_checks": ["Plane-wave PAW DFT, with waves that fade out about a cutoff of 510 eV and end at 561, the one k-point (¼, ¼, ¼) and 0.01 eV of Gaussian smearing. The meta-GGA r²SCAN and the screened hybrid HSE06 each relaxed all the atoms, at a fixed lattice. The learned potential PET-MAD proposed the forms. Each defect is in its lowest held charge, and a group such as OH is whole unless a note says otherwise. A layer's band edges are calculated apart, in the same functional on a k-mesh, and lined up by the potential at its inner atoms. They are the bulk material's, and lack a thin layer's confinement, though a monolayer's are those of the lone sheet. A crystal's have r²SCAN's shift from spin–orbit coupling, which nothing else has, and a glass's lie in the tails of its bands. Against 10 measured activation energies of H₂'s reaction with dangling bonds and of the H's loss, with zero-point terms, HSE06 was 0.35 eV off on average (16% of their size). That missed our marks, but beat predicting no change between like cases. The others' mean misses were: HISS 0.36 eV (17%), r²SCAN 0.39 eV (18%). At the Si and Ge of a channel, its barriers counted from H₂ in the gas were on average 0.33 eV too low (21%), and its energies to free an H atom 0.48 eV too high (18%). Some of the measured barriers count from H₂ dissolved in the oxide, which could move that first error by 0.1 eV (6%) either way. Those are all in Si, SiGe, SiC or SiO₂, and no other material's, passivant's or step's energy was checked. r²SCAN's anharmonic X–H stretches were on average 2.6% from 12 measured ones, some of them on free surfaces. That failed our check, as it did no better between like cases than predicting no change. Against 10 measured levels of dangling bonds at Si and SiC under SiO₂, HSE06 was 0.58 eV off on average (28% of the gap). That failed our check, as it did no better between like cases than predicting no change. On Si its +1/0 levels were on average 0.31 eV too low (28%), and its 0/−1 levels 0.13 eV too high (12%). On SiC those of a C adatom over a second-layer C, which may not be the measured centre, were 2.01 eV too high (62%). Against 46 measured levels of main-group defects in bulk crystals, placed in the middle of such stacks' channels, HSE06 gave a value for 43, and was 0.13 eV off on average (7% of the gap). That missed our marks, but beat predicting no change between like cases. Against 24 measured levels of transition metals placed likewise, HSE06 was 0.18 eV off on average (13% of the gap). That passed our check. Against 9 measured levels in insulators, which are less surely assigned, HSE06 gave a value for 7, and was 0.54 eV off on average (8% of the insulator's calculated gap), mostly too low. That missed our marks, but beat predicting no change between like cases. Against 36 measured valence offsets at insulators, HSE06 was 0.73 eV off on average (36% of their size), mostly too low. That missed our marks, but beat predicting no change between like cases. HSE06's isotropic hyperfine couplings were a median of 22% from 9 measured ones. That missed our marks, but beat predicting no change between like cases. For Al₂O₃ on As-terminated In₀.₅Ga₀.₅As(001), the HSE06 barrier for holes from In₀.₅Ga₀.₅As into amorphous Al₂O₃, as a mean over its interfaces, is 1.17 eV (44%) over one laboratory's measurement. For Al₂O₃ on As-terminated In₀.₅Ga₀.₅As(001), the HSE06 barrier for electrons from the valence edge of In₀.₅Ga₀.₅As into amorphous Al₂O₃, as a mean over its interfaces, is 1.76 eV (52%) under the median of 2 laboratories' measurements. On Al₂O₃ on As-terminated In₀.₅Ga₀.₅As(001): Its faces' As was allowed to bond to the film's metal but not to O, which sets a large dipole. Seven As atoms there are threefold. In HSE06 the film's bands, and probably its defects' levels with them, lie 1.7 eV lower against the channel than on a cation-terminated (001) face, and the barrier for electrons is 1.1 eV in place of 2.8. Measured barriers are nearer the latter."], "members": [{"member": "2 F", "note": "In HSE06's charge +2 the passivant has left the defect's own atoms, and bonds to Ga96, Al171 and Al225. In HSE06's charge +1 the passivant has left the defect's own atoms, and bonds to Ga96, Al171 and Al225. In HSE06's charge 0 the passivant has left the defect's own atoms, and bonds to Al114 and Al180. In HSE06's charge −1 the passivant has left the defect's own atoms, and bonds to Al114 and Al180. In HSE06's charge −2 the passivant has left the defect's own atoms, and bonds to Al114, Al171 and Al180. In HSE06's charge 0 and −1 the named bond is still whole, and another has broken. With the passivant: In HSE06 these atoms have left their sites in the clean stack, by up to 2.2 Å: in charge +2 and +1, Ga96 and As103; in charge 0, As97, As102 and O246; in charge −1, As102 and O246; in charge −2, O246. The energies and levels of such a charge include that rearrangement. With the passivant: In HSE06's charge 0 the stack has rebonded well beyond the defect, and an atom over 5 Å away has moved by over 1 Å. Its energy and levels include that rearrangement.", "HSE06": -8.0, "HISS": -8.6, "r²SCAN": -8.3}, {"member": "2 H", "note": "At mid-gap HSE06 has the charge 0 when bare, and +2 with the passivant. With the passivant: In HSE06 these atoms have left their sites in the clean stack, by up to 1.6 Å: in charge +2, As100. The energies and levels of such a charge include that rearrangement.", "HSE06": 0.02, "r²SCAN": 0.14}, {"member": "Cl", "note": "At mid-gap HSE06 has the charge 0 when bare, and −1 with the passivant. In HSE06's charge 0 the passivant has left the defect's own atoms, and bonds to Al135. In HSE06's charge −1 the passivant has left the defect's own atoms, and bonds to Al135. With the passivant: In HSE06 these atoms have left their sites in the clean stack, by up to 1.6 Å: in charge +2, +1, 0 and −1, As100. The energies and levels of such a charge include that rearrangement. With the passivant: In charge −1 the atoms ended in different forms in HSE06 and r²SCAN, so part of their difference is one of structure.", "HSE06": -1.69, "HISS": -1.96, "r²SCAN": -1.97}, {"member": "F", "note": "At mid-gap HSE06 has the charge 0 when bare, and −1 with the passivant. In HSE06's charge +1 the passivant has left the defect's own atoms, and bonds to Al117 and Al119. In HSE06's charge 0 the passivant has left the defect's own atoms, and bonds to Al114 and Al210. In HSE06's charge −1 the passivant has left the defect's own atoms, and bonds to Al114 and Al210. With the passivant: In HSE06 these atoms have left their sites in the clean stack, by up to 1.6 Å: in charge +1, 0 and −1, As100. The energies and levels of such a charge include that rearrangement.", "HSE06": -4.34, "HISS": -4.61, "r²SCAN": -4.61}, {"member": "H", "note": "At mid-gap HSE06 has the charge 0 when bare, and +1 with the passivant. With the passivant: In HSE06 these atoms have left their sites in the clean stack, by up to 1.5 Å: in charge +2 and +1, As100. The energies and levels of such a charge include that rearrangement.", "HISS": -0.5, "r²SCAN": -0.3}, {"member": "H and F", "note": "In HSE06's charge +2 the named bond is still whole, and another has broken. With the passivant: In HSE06 these atoms have left their sites in the clean stack, by up to 1.7 Å: in charge +2, As97 and As102; in charge +1 and 0, As100. The energies and levels of such a charge include that rearrangement. With the passivant: In charge +1 the atoms ended in different forms in HSE06 and r²SCAN, so part of their difference is one of structure.", "HSE06": -4.42, "HISS": -4.89, "r²SCAN": -4.58}, {"member": "H and OH", "note": "With the passivant: In HSE06 these atoms have left their sites in the clean stack, by up to 1.5 Å: in charge 0, As100. The energies and levels of such a charge include that rearrangement.", "HSE06": -3.71, "HISS": -4.22, "r²SCAN": -3.8}, {"member": "N", "note": "With the passivant: In HSE06 these atoms have left their sites in the clean stack, by up to 1.7 Å: in charge +1, As100 and As103; in charge 0, As100. The energies and levels of such a charge include that rearrangement. With the passivant: In charge −1 the atoms ended in different forms in HSE06 and r²SCAN, so part of their difference is one of structure.", "HSE06": 1.52, "HISS": 1.31, "r²SCAN": 1.21}, {"member": "NH", "note": "In HSE06's charge +2 the passivant has left the defect's own atoms, and bonds to In95, Ga96 and Al171. With the passivant: In HSE06 these atoms have left their sites in the clean stack, by up to 3.2 Å: in charge +2, +1 and 0, As103. The energies and levels of such a charge include that rearrangement. With the passivant: In charge 0 the atoms ended in different forms in HSE06 and r²SCAN, so part of their difference is one of structure.", "HSE06": 0.05, "HISS": -0.18, "r²SCAN": 0.0}, {"member": "O", "note": "At mid-gap HSE06 has the charge 0 when bare, and −2 with the passivant. In HSE06's charge −1 the passivant has left the defect's own atoms, and bonds to In95 and Al171. In HSE06's charge −2 the passivant has left the defect's own atoms, and bonds to In95, Al171 and Al180. With the passivant: In HSE06's charge −2 every held start rebonded, so that the defect left the site at which it was made, or spread into the glass. A level to a charge that stayed includes that rearrangement, which needn't be undone when the carrier returns. With the passivant: In r²SCAN charge −1 lies 1.04 eV lower, by its relaxation alone, once the defect has moved to a site nearby, which isn't counted here. With the passivant: In HSE06 these atoms have left their sites in the clean stack, by up to 1.6 Å: in charge 0 and −1, As103. The energies and levels of such a charge include that rearrangement. With the passivant: In charge 0 the atoms ended in different forms in HSE06 and r²SCAN, so part of their difference is one of structure.", "HSE06": -2.4, "HISS": -2.6, "r²SCAN": -2.75}, {"member": "S", "note": "In HSE06's charge +2 the passivant has left the defect's own atoms, and bonds to In95, Ga96 and Al171. In HSE06's charge +1 the passivant has left the defect's own atoms, and bonds to In95, Ga96 and Al171. In HSE06's charge 0 the passivant has left the defect's own atoms, and bonds to In95, Ga96 and Al171. With the passivant: In HSE06 these atoms have left their sites in the clean stack, by up to 4.0 Å: in charge +2 and +1, As103; in charge 0, As103 and As104. The energies and levels of such a charge include that rearrangement.", "HSE06": -0.52, "HISS": -0.63, "r²SCAN": -0.68}]}, {"quantity": "the level +2/+1 with the passivant, in eV over the valence edge of In₀.₅Ga₀.₅As", "methods_and_checks": ["Plane-wave PAW DFT, with waves that fade out about a cutoff of 510 eV and end at 561, the one k-point (¼, ¼, ¼) and 0.01 eV of Gaussian smearing. The meta-GGA r²SCAN and the screened hybrid HSE06 each relaxed all the atoms, at a fixed lattice. The learned potential PET-MAD proposed the forms. Each defect is in its lowest held charge, and a group such as OH is whole unless a note says otherwise. A layer's band edges are calculated apart, in the same functional on a k-mesh, and lined up by the potential at its inner atoms. They are the bulk material's, and lack a thin layer's confinement, though a monolayer's are those of the lone sheet. A crystal's have r²SCAN's shift from spin–orbit coupling, which nothing else has, and a glass's lie in the tails of its bands. Against 10 measured activation energies of H₂'s reaction with dangling bonds and of the H's loss, with zero-point terms, HSE06 was 0.35 eV off on average (16% of their size). That missed our marks, but beat predicting no change between like cases. The others' mean misses were: HISS 0.36 eV (17%), r²SCAN 0.39 eV (18%). At the Si and Ge of a channel, its barriers counted from H₂ in the gas were on average 0.33 eV too low (21%), and its energies to free an H atom 0.48 eV too high (18%). Some of the measured barriers count from H₂ dissolved in the oxide, which could move that first error by 0.1 eV (6%) either way. Those are all in Si, SiGe, SiC or SiO₂, and no other material's, passivant's or step's energy was checked. r²SCAN's anharmonic X–H stretches were on average 2.6% from 12 measured ones, some of them on free surfaces. That failed our check, as it did no better between like cases than predicting no change. Against 10 measured levels of dangling bonds at Si and SiC under SiO₂, HSE06 was 0.58 eV off on average (28% of the gap). That failed our check, as it did no better between like cases than predicting no change. On Si its +1/0 levels were on average 0.31 eV too low (28%), and its 0/−1 levels 0.13 eV too high (12%). On SiC those of a C adatom over a second-layer C, which may not be the measured centre, were 2.01 eV too high (62%). Against 46 measured levels of main-group defects in bulk crystals, placed in the middle of such stacks' channels, HSE06 gave a value for 43, and was 0.13 eV off on average (7% of the gap). That missed our marks, but beat predicting no change between like cases. Against 24 measured levels of transition metals placed likewise, HSE06 was 0.18 eV off on average (13% of the gap). That passed our check. Against 9 measured levels in insulators, which are less surely assigned, HSE06 gave a value for 7, and was 0.54 eV off on average (8% of the insulator's calculated gap), mostly too low. That missed our marks, but beat predicting no change between like cases. Against 36 measured valence offsets at insulators, HSE06 was 0.73 eV off on average (36% of their size), mostly too low. That missed our marks, but beat predicting no change between like cases. HSE06's isotropic hyperfine couplings were a median of 22% from 9 measured ones. That missed our marks, but beat predicting no change between like cases. For Al₂O₃ on As-terminated In₀.₅Ga₀.₅As(001), the HSE06 barrier for holes from In₀.₅Ga₀.₅As into amorphous Al₂O₃, as a mean over its interfaces, is 1.17 eV (44%) over one laboratory's measurement. For Al₂O₃ on As-terminated In₀.₅Ga₀.₅As(001), the HSE06 barrier for electrons from the valence edge of In₀.₅Ga₀.₅As into amorphous Al₂O₃, as a mean over its interfaces, is 1.76 eV (52%) under the median of 2 laboratories' measurements. On Al₂O₃ on As-terminated In₀.₅Ga₀.₅As(001): Its faces' As was allowed to bond to the film's metal but not to O, which sets a large dipole. Seven As atoms there are threefold. In HSE06 the film's bands, and probably its defects' levels with them, lie 1.7 eV lower against the channel than on a cation-terminated (001) face, and the barrier for electrons is 1.1 eV in place of 2.8. Measured barriers are nearer the latter."], "members": [{"member": "2 F", "note": "In HSE06 these two charges are never the lowest together. In HSE06's charge +2 the passivant has left the defect's own atoms, and bonds to Ga96, Al171 and Al225. In HSE06's charge +1 the passivant has left the defect's own atoms, and bonds to Ga96, Al171 and Al225. In HSE06's charge 0 the passivant has left the defect's own atoms, and bonds to Al114 and Al180. In HSE06's charge −1 the passivant has left the defect's own atoms, and bonds to Al114 and Al180. In HSE06's charge −2 the passivant has left the defect's own atoms, and bonds to Al114, Al171 and Al180. In HSE06's charge 0 and −1 the named bond is still whole, and another has broken. With the passivant: In HSE06 these atoms have left their sites in the clean stack, by up to 2.2 Å: in charge +2 and +1, Ga96 and As103; in charge 0, As97, As102 and O246; in charge −1, As102 and O246; in charge −2, O246. The energies and levels of such a charge include that rearrangement. With the passivant: In HSE06's charge 0 the stack has rebonded well beyond the defect, and an atom over 5 Å away has moved by over 1 Å. Its energy and levels include that rearrangement.", "HSE06": 0.53, "HISS": 0.68, "TASK": 0.5, "r²SCAN": 0.27}, {"member": "2 H", "note": "In HSE06 these two charges are never the lowest together. With the passivant: In HSE06 these atoms have left their sites in the clean stack, by up to 1.6 Å: in charge +2, As100. The energies and levels of such a charge include that rearrangement.", "HSE06": 0.84, "HISS": 0.98, "TASK": 0.61, "r²SCAN": 0.51}, {"member": "Cl", "note": "In HSE06 these two charges are never the lowest together. In HSE06's charge 0 the passivant has left the defect's own atoms, and bonds to Al135. In HSE06's charge −1 the passivant has left the defect's own atoms, and bonds to Al135. With the passivant: In HSE06 these atoms have left their sites in the clean stack, by up to 1.6 Å: in charge +2, +1, 0 and −1, As100. The energies and levels of such a charge include that rearrangement. With the passivant: In charge −1 the atoms ended in different forms in HSE06 and r²SCAN, so part of their difference is one of structure.", "HSE06": -0.26, "HISS": -0.1, "TASK": -0.43}, {"member": "H", "note": "With the passivant: In HSE06 these atoms have left their sites in the clean stack, by up to 1.5 Å: in charge +2 and +1, As100. The energies and levels of such a charge include that rearrangement.", "HSE06": -0.93, "HISS": -0.79, "TASK": -1.16, "r²SCAN": -1.09}, {"member": "H and F", "note": "In HSE06's charge +2 the named bond is still whole, and another has broken. With the passivant: In HSE06 these atoms have left their sites in the clean stack, by up to 1.7 Å: in charge +2, As97 and As102; in charge +1 and 0, As100. The energies and levels of such a charge include that rearrangement. With the passivant: In charge +1 the atoms ended in different forms in HSE06 and r²SCAN, so part of their difference is one of structure.", "HSE06": -0.29, "HISS": -0.19, "TASK": -0.79, "r²SCAN": 0.49}, {"member": "NH", "note": "In HSE06's charge +2 the passivant has left the defect's own atoms, and bonds to In95, Ga96 and Al171. With the passivant: In HSE06 these atoms have left their sites in the clean stack, by up to 3.2 Å: in charge +2, +1 and 0, As103. The energies and levels of such a charge include that rearrangement. With the passivant: In charge 0 the atoms ended in different forms in HSE06 and r²SCAN, so part of their difference is one of structure.", "HSE06": -0.3, "HISS": -0.44, "TASK": -0.47, "r²SCAN": -0.43}, {"member": "O", "note": "In HSE06's charge −1 the passivant has left the defect's own atoms, and bonds to In95 and Al171. In HSE06's charge −2 the passivant has left the defect's own atoms, and bonds to In95, Al171 and Al180. With the passivant: In HSE06's charge −2 every held start rebonded, so that the defect left the site at which it was made, or spread into the glass. A level to a charge that stayed includes that rearrangement, which needn't be undone when the carrier returns. With the passivant: In r²SCAN charge −1 lies 1.04 eV lower, by its relaxation alone, once the defect has moved to a site nearby, which isn't counted here. With the passivant: In HSE06 these atoms have left their sites in the clean stack, by up to 1.6 Å: in charge 0 and −1, As103. The energies and levels of such a charge include that rearrangement. With the passivant: In charge 0 the atoms ended in different forms in HSE06 and r²SCAN, so part of their difference is one of structure.", "HSE06": -0.29, "HISS": -0.33, "r²SCAN": -0.48}, {"member": "S", "note": "In HSE06's charge +2 the passivant has left the defect's own atoms, and bonds to In95, Ga96 and Al171. In HSE06's charge +1 the passivant has left the defect's own atoms, and bonds to In95, Ga96 and Al171. In HSE06's charge 0 the passivant has left the defect's own atoms, and bonds to In95, Ga96 and Al171. With the passivant: In HSE06 these atoms have left their sites in the clean stack, by up to 4.0 Å: in charge +2 and +1, As103; in charge 0, As103 and As104. The energies and levels of such a charge include that rearrangement.", "HSE06": -0.27, "HISS": -0.29, "TASK": -0.3}]}, {"quantity": "the level +2/0 with the passivant, in eV over the valence edge of In₀.₅Ga₀.₅As", "methods_and_checks": ["Plane-wave PAW DFT, with waves that fade out about a cutoff of 510 eV and end at 561, the one k-point (¼, ¼, ¼) and 0.01 eV of Gaussian smearing. The meta-GGA r²SCAN and the screened hybrid HSE06 each relaxed all the atoms, at a fixed lattice. The learned potential PET-MAD proposed the forms. Each defect is in its lowest held charge, and a group such as OH is whole unless a note says otherwise. A layer's band edges are calculated apart, in the same functional on a k-mesh, and lined up by the potential at its inner atoms. They are the bulk material's, and lack a thin layer's confinement, though a monolayer's are those of the lone sheet. A crystal's have r²SCAN's shift from spin–orbit coupling, which nothing else has, and a glass's lie in the tails of its bands. Against 10 measured activation energies of H₂'s reaction with dangling bonds and of the H's loss, with zero-point terms, HSE06 was 0.35 eV off on average (16% of their size). That missed our marks, but beat predicting no change between like cases. The others' mean misses were: HISS 0.36 eV (17%), r²SCAN 0.39 eV (18%). At the Si and Ge of a channel, its barriers counted from H₂ in the gas were on average 0.33 eV too low (21%), and its energies to free an H atom 0.48 eV too high (18%). Some of the measured barriers count from H₂ dissolved in the oxide, which could move that first error by 0.1 eV (6%) either way. Those are all in Si, SiGe, SiC or SiO₂, and no other material's, passivant's or step's energy was checked. r²SCAN's anharmonic X–H stretches were on average 2.6% from 12 measured ones, some of them on free surfaces. That failed our check, as it did no better between like cases than predicting no change. Against 10 measured levels of dangling bonds at Si and SiC under SiO₂, HSE06 was 0.58 eV off on average (28% of the gap). That failed our check, as it did no better between like cases than predicting no change. On Si its +1/0 levels were on average 0.31 eV too low (28%), and its 0/−1 levels 0.13 eV too high (12%). On SiC those of a C adatom over a second-layer C, which may not be the measured centre, were 2.01 eV too high (62%). Against 46 measured levels of main-group defects in bulk crystals, placed in the middle of such stacks' channels, HSE06 gave a value for 43, and was 0.13 eV off on average (7% of the gap). That missed our marks, but beat predicting no change between like cases. Against 24 measured levels of transition metals placed likewise, HSE06 was 0.18 eV off on average (13% of the gap). That passed our check. Against 9 measured levels in insulators, which are less surely assigned, HSE06 gave a value for 7, and was 0.54 eV off on average (8% of the insulator's calculated gap), mostly too low. That missed our marks, but beat predicting no change between like cases. Against 36 measured valence offsets at insulators, HSE06 was 0.73 eV off on average (36% of their size), mostly too low. That missed our marks, but beat predicting no change between like cases. HSE06's isotropic hyperfine couplings were a median of 22% from 9 measured ones. That missed our marks, but beat predicting no change between like cases. For Al₂O₃ on As-terminated In₀.₅Ga₀.₅As(001), the HSE06 barrier for holes from In₀.₅Ga₀.₅As into amorphous Al₂O₃, as a mean over its interfaces, is 1.17 eV (44%) over one laboratory's measurement. For Al₂O₃ on As-terminated In₀.₅Ga₀.₅As(001), the HSE06 barrier for electrons from the valence edge of In₀.₅Ga₀.₅As into amorphous Al₂O₃, as a mean over its interfaces, is 1.76 eV (52%) under the median of 2 laboratories' measurements. On Al₂O₃ on As-terminated In₀.₅Ga₀.₅As(001): Its faces' As was allowed to bond to the film's metal but not to O, which sets a large dipole. Seven As atoms there are threefold. In HSE06 the film's bands, and probably its defects' levels with them, lie 1.7 eV lower against the channel than on a cation-terminated (001) face, and the barrier for electrons is 1.1 eV in place of 2.8. Measured barriers are nearer the latter."], "members": [{"member": "2 F", "note": "In HSE06's charge +2 the passivant has left the defect's own atoms, and bonds to Ga96, Al171 and Al225. In HSE06's charge +1 the passivant has left the defect's own atoms, and bonds to Ga96, Al171 and Al225. In HSE06's charge 0 the passivant has left the defect's own atoms, and bonds to Al114 and Al180. In HSE06's charge −1 the passivant has left the defect's own atoms, and bonds to Al114 and Al180. In HSE06's charge −2 the passivant has left the defect's own atoms, and bonds to Al114, Al171 and Al180. In HSE06's charge 0 and −1 the named bond is still whole, and another has broken. With the passivant: In HSE06 these atoms have left their sites in the clean stack, by up to 2.2 Å: in charge +2 and +1, Ga96 and As103; in charge 0, As97, As102 and O246; in charge −1, As102 and O246; in charge −2, O246. The energies and levels of such a charge include that rearrangement. With the passivant: In HSE06's charge 0 the stack has rebonded well beyond the defect, and an atom over 5 Å away has moved by over 1 Å. Its energy and levels include that rearrangement.", "HSE06": -0.21, "HISS": -0.19, "TASK": -0.17, "r²SCAN": -0.33}, {"member": "2 H", "note": "With the passivant: In HSE06 these atoms have left their sites in the clean stack, by up to 1.6 Å: in charge +2, As100. The energies and levels of such a charge include that rearrangement.", "HSE06": 0.38, "HISS": 0.56, "TASK": 0.23}, {"member": "Cl", "note": "In HSE06's charge 0 the passivant has left the defect's own atoms, and bonds to Al135. In HSE06's charge −1 the passivant has left the defect's own atoms, and bonds to Al135. With the passivant: In HSE06 these atoms have left their sites in the clean stack, by up to 1.6 Å: in charge +2, +1, 0 and −1, As100. The energies and levels of such a charge include that rearrangement. With the passivant: In charge −1 the atoms ended in different forms in HSE06 and r²SCAN, so part of their difference is one of structure.", "HSE06": -0.43, "HISS": -0.33, "TASK": -0.69}]}, {"quantity": "the level +1/0 with the passivant, in eV over the valence edge of In₀.₅Ga₀.₅As", "methods_and_checks": ["Plane-wave PAW DFT, with waves that fade out about a cutoff of 510 eV and end at 561, the one k-point (¼, ¼, ¼) and 0.01 eV of Gaussian smearing. The meta-GGA r²SCAN and the screened hybrid HSE06 each relaxed all the atoms, at a fixed lattice. The learned potential PET-MAD proposed the forms. Each defect is in its lowest held charge, and a group such as OH is whole unless a note says otherwise. A layer's band edges are calculated apart, in the same functional on a k-mesh, and lined up by the potential at its inner atoms. They are the bulk material's, and lack a thin layer's confinement, though a monolayer's are those of the lone sheet. A crystal's have r²SCAN's shift from spin–orbit coupling, which nothing else has, and a glass's lie in the tails of its bands. Against 10 measured activation energies of H₂'s reaction with dangling bonds and of the H's loss, with zero-point terms, HSE06 was 0.35 eV off on average (16% of their size). That missed our marks, but beat predicting no change between like cases. The others' mean misses were: HISS 0.36 eV (17%), r²SCAN 0.39 eV (18%). At the Si and Ge of a channel, its barriers counted from H₂ in the gas were on average 0.33 eV too low (21%), and its energies to free an H atom 0.48 eV too high (18%). Some of the measured barriers count from H₂ dissolved in the oxide, which could move that first error by 0.1 eV (6%) either way. Those are all in Si, SiGe, SiC or SiO₂, and no other material's, passivant's or step's energy was checked. r²SCAN's anharmonic X–H stretches were on average 2.6% from 12 measured ones, some of them on free surfaces. That failed our check, as it did no better between like cases than predicting no change. Against 10 measured levels of dangling bonds at Si and SiC under SiO₂, HSE06 was 0.58 eV off on average (28% of the gap). That failed our check, as it did no better between like cases than predicting no change. On Si its +1/0 levels were on average 0.31 eV too low (28%), and its 0/−1 levels 0.13 eV too high (12%). On SiC those of a C adatom over a second-layer C, which may not be the measured centre, were 2.01 eV too high (62%). Against 46 measured levels of main-group defects in bulk crystals, placed in the middle of such stacks' channels, HSE06 gave a value for 43, and was 0.13 eV off on average (7% of the gap). That missed our marks, but beat predicting no change between like cases. Against 24 measured levels of transition metals placed likewise, HSE06 was 0.18 eV off on average (13% of the gap). That passed our check. Against 9 measured levels in insulators, which are less surely assigned, HSE06 gave a value for 7, and was 0.54 eV off on average (8% of the insulator's calculated gap), mostly too low. That missed our marks, but beat predicting no change between like cases. Against 36 measured valence offsets at insulators, HSE06 was 0.73 eV off on average (36% of their size), mostly too low. That missed our marks, but beat predicting no change between like cases. HSE06's isotropic hyperfine couplings were a median of 22% from 9 measured ones. That missed our marks, but beat predicting no change between like cases. For Al₂O₃ on As-terminated In₀.₅Ga₀.₅As(001), the HSE06 barrier for holes from In₀.₅Ga₀.₅As into amorphous Al₂O₃, as a mean over its interfaces, is 1.17 eV (44%) over one laboratory's measurement. For Al₂O₃ on As-terminated In₀.₅Ga₀.₅As(001), the HSE06 barrier for electrons from the valence edge of In₀.₅Ga₀.₅As into amorphous Al₂O₃, as a mean over its interfaces, is 1.76 eV (52%) under the median of 2 laboratories' measurements. On Al₂O₃ on As-terminated In₀.₅Ga₀.₅As(001): Its faces' As was allowed to bond to the film's metal but not to O, which sets a large dipole. Seven As atoms there are threefold. In HSE06 the film's bands, and probably its defects' levels with them, lie 1.7 eV lower against the channel than on a cation-terminated (001) face, and the barrier for electrons is 1.1 eV in place of 2.8. Measured barriers are nearer the latter."], "members": [{"member": "2 F", "note": "In HSE06 these two charges are never the lowest together. In HSE06's charge +2 the passivant has left the defect's own atoms, and bonds to Ga96, Al171 and Al225. In HSE06's charge +1 the passivant has left the defect's own atoms, and bonds to Ga96, Al171 and Al225. In HSE06's charge 0 the passivant has left the defect's own atoms, and bonds to Al114 and Al180. In HSE06's charge −1 the passivant has left the defect's own atoms, and bonds to Al114 and Al180. In HSE06's charge −2 the passivant has left the defect's own atoms, and bonds to Al114, Al171 and Al180. In HSE06's charge 0 and −1 the named bond is still whole, and another has broken. With the passivant: In HSE06 these atoms have left their sites in the clean stack, by up to 2.2 Å: in charge +2 and +1, Ga96 and As103; in charge 0, As97, As102 and O246; in charge −1, As102 and O246; in charge −2, O246. The energies and levels of such a charge include that rearrangement. With the passivant: In HSE06's charge 0 the stack has rebonded well beyond the defect, and an atom over 5 Å away has moved by over 1 Å. Its energy and levels include that rearrangement.", "HSE06": -0.94, "HISS": -1.06, "TASK": -0.83, "r²SCAN": -0.94}, {"member": "2 H", "note": "In HSE06 these two charges are never the lowest together. With the passivant: In HSE06 these atoms have left their sites in the clean stack, by up to 1.6 Å: in charge +2, As100. The energies and levels of such a charge include that rearrangement.", "HSE06": -0.07, "HISS": 0.14, "r²SCAN": -0.21}, {"member": "Cl", "note": "In HSE06 these two charges are never the lowest together. In HSE06's charge 0 the passivant has left the defect's own atoms, and bonds to Al135. In HSE06's charge −1 the passivant has left the defect's own atoms, and bonds to Al135. With the passivant: In HSE06 these atoms have left their sites in the clean stack, by up to 1.6 Å: in charge +2, +1, 0 and −1, As100. The energies and levels of such a charge include that rearrangement. With the passivant: In charge −1 the atoms ended in different forms in HSE06 and r²SCAN, so part of their difference is one of structure.", "HSE06": -0.61, "HISS": -0.56, "TASK": -0.95, "r²SCAN": -0.88}, {"member": "F", "note": "In HSE06's charge +1 the passivant has left the defect's own atoms, and bonds to Al117 and Al119. In HSE06's charge 0 the passivant has left the defect's own atoms, and bonds to Al114 and Al210. In HSE06's charge −1 the passivant has left the defect's own atoms, and bonds to Al114 and Al210. With the passivant: In HSE06 these atoms have left their sites in the clean stack, by up to 1.6 Å: in charge +1, 0 and −1, As100. The energies and levels of such a charge include that rearrangement."}, {"member": "H and F", "note": "In HSE06's charge +2 the named bond is still whole, and another has broken. With the passivant: In HSE06 these atoms have left their sites in the clean stack, by up to 1.7 Å: in charge +2, As97 and As102; in charge +1 and 0, As100. The energies and levels of such a charge include that rearrangement. With the passivant: In charge +1 the atoms ended in different forms in HSE06 and r²SCAN, so part of their difference is one of structure.", "HSE06": -0.27, "HISS": -0.12, "TASK": -0.44, "r²SCAN": -1.53}, {"member": "N", "note": "With the passivant: In HSE06 these atoms have left their sites in the clean stack, by up to 1.7 Å: in charge +1, As100 and As103; in charge 0, As100. The energies and levels of such a charge include that rearrangement. With the passivant: In charge −1 the atoms ended in different forms in HSE06 and r²SCAN, so part of their difference is one of structure.", "HSE06": 0.22, "HISS": 0.21, "TASK": 0.49, "r²SCAN": 0.01}, {"member": "NH", "note": "In HSE06's charge +2 the passivant has left the defect's own atoms, and bonds to In95, Ga96 and Al171. With the passivant: In HSE06 these atoms have left their sites in the clean stack, by up to 3.2 Å: in charge +2, +1 and 0, As103. The energies and levels of such a charge include that rearrangement. With the passivant: In charge 0 the atoms ended in different forms in HSE06 and r²SCAN, so part of their difference is one of structure.", "HSE06": 0.02, "TASK": -0.02, "r²SCAN": -0.07}, {"member": "O", "note": "In HSE06's charge −1 the passivant has left the defect's own atoms, and bonds to In95 and Al171. In HSE06's charge −2 the passivant has left the defect's own atoms, and bonds to In95, Al171 and Al180. With the passivant: In HSE06's charge −2 every held start rebonded, so that the defect left the site at which it was made, or spread into the glass. A level to a charge that stayed includes that rearrangement, which needn't be undone when the carrier returns. With the passivant: In r²SCAN charge −1 lies 1.04 eV lower, by its relaxation alone, once the defect has moved to a site nearby, which isn't counted here. With the passivant: In HSE06 these atoms have left their sites in the clean stack, by up to 1.6 Å: in charge 0 and −1, As103. The energies and levels of such a charge include that rearrangement. With the passivant: In charge 0 the atoms ended in different forms in HSE06 and r²SCAN, so part of their difference is one of structure.", "HSE06": 0.0, "HISS": 0.19, "TASK": -0.1}, {"member": "S", "note": "In HSE06's charge +2 the passivant has left the defect's own atoms, and bonds to In95, Ga96 and Al171. In HSE06's charge +1 the passivant has left the defect's own atoms, and bonds to In95, Ga96 and Al171. In HSE06's charge 0 the passivant has left the defect's own atoms, and bonds to In95, Ga96 and Al171. With the passivant: In HSE06 these atoms have left their sites in the clean stack, by up to 4.0 Å: in charge +2 and +1, As103; in charge 0, As103 and As104. The energies and levels of such a charge include that rearrangement.", "HSE06": 0.17, "HISS": 0.39, "TASK": 0.14, "r²SCAN": 0.01}]}, {"quantity": "the level 0/−1 with the passivant, in eV over the valence edge of In₀.₅Ga₀.₅As", "methods_and_checks": ["Plane-wave PAW DFT, with waves that fade out about a cutoff of 510 eV and end at 561, the one k-point (¼, ¼, ¼) and 0.01 eV of Gaussian smearing. The meta-GGA r²SCAN and the screened hybrid HSE06 each relaxed all the atoms, at a fixed lattice. The learned potential PET-MAD proposed the forms. Each defect is in its lowest held charge, and a group such as OH is whole unless a note says otherwise. A layer's band edges are calculated apart, in the same functional on a k-mesh, and lined up by the potential at its inner atoms. They are the bulk material's, and lack a thin layer's confinement, though a monolayer's are those of the lone sheet. A crystal's have r²SCAN's shift from spin–orbit coupling, which nothing else has, and a glass's lie in the tails of its bands. Against 10 measured activation energies of H₂'s reaction with dangling bonds and of the H's loss, with zero-point terms, HSE06 was 0.35 eV off on average (16% of their size). That missed our marks, but beat predicting no change between like cases. The others' mean misses were: HISS 0.36 eV (17%), r²SCAN 0.39 eV (18%). At the Si and Ge of a channel, its barriers counted from H₂ in the gas were on average 0.33 eV too low (21%), and its energies to free an H atom 0.48 eV too high (18%). Some of the measured barriers count from H₂ dissolved in the oxide, which could move that first error by 0.1 eV (6%) either way. Those are all in Si, SiGe, SiC or SiO₂, and no other material's, passivant's or step's energy was checked. r²SCAN's anharmonic X–H stretches were on average 2.6% from 12 measured ones, some of them on free surfaces. That failed our check, as it did no better between like cases than predicting no change. Against 10 measured levels of dangling bonds at Si and SiC under SiO₂, HSE06 was 0.58 eV off on average (28% of the gap). That failed our check, as it did no better between like cases than predicting no change. On Si its +1/0 levels were on average 0.31 eV too low (28%), and its 0/−1 levels 0.13 eV too high (12%). On SiC those of a C adatom over a second-layer C, which may not be the measured centre, were 2.01 eV too high (62%). Against 46 measured levels of main-group defects in bulk crystals, placed in the middle of such stacks' channels, HSE06 gave a value for 43, and was 0.13 eV off on average (7% of the gap). That missed our marks, but beat predicting no change between like cases. Against 24 measured levels of transition metals placed likewise, HSE06 was 0.18 eV off on average (13% of the gap). That passed our check. Against 9 measured levels in insulators, which are less surely assigned, HSE06 gave a value for 7, and was 0.54 eV off on average (8% of the insulator's calculated gap), mostly too low. That missed our marks, but beat predicting no change between like cases. Against 36 measured valence offsets at insulators, HSE06 was 0.73 eV off on average (36% of their size), mostly too low. That missed our marks, but beat predicting no change between like cases. HSE06's isotropic hyperfine couplings were a median of 22% from 9 measured ones. That missed our marks, but beat predicting no change between like cases. For Al₂O₃ on As-terminated In₀.₅Ga₀.₅As(001), the HSE06 barrier for holes from In₀.₅Ga₀.₅As into amorphous Al₂O₃, as a mean over its interfaces, is 1.17 eV (44%) over one laboratory's measurement. For Al₂O₃ on As-terminated In₀.₅Ga₀.₅As(001), the HSE06 barrier for electrons from the valence edge of In₀.₅Ga₀.₅As into amorphous Al₂O₃, as a mean over its interfaces, is 1.76 eV (52%) under the median of 2 laboratories' measurements. On Al₂O₃ on As-terminated In₀.₅Ga₀.₅As(001): Its faces' As was allowed to bond to the film's metal but not to O, which sets a large dipole. Seven As atoms there are threefold. In HSE06 the film's bands, and probably its defects' levels with them, lie 1.7 eV lower against the channel than on a cation-terminated (001) face, and the barrier for electrons is 1.1 eV in place of 2.8. Measured barriers are nearer the latter."], "members": [{"member": "2 F", "note": "In HSE06 these two charges are never the lowest together. In HSE06's charge +2 the passivant has left the defect's own atoms, and bonds to Ga96, Al171 and Al225. In HSE06's charge +1 the passivant has left the defect's own atoms, and bonds to Ga96, Al171 and Al225. In HSE06's charge 0 the passivant has left the defect's own atoms, and bonds to Al114 and Al180. In HSE06's charge −1 the passivant has left the defect's own atoms, and bonds to Al114 and Al180. In HSE06's charge −2 the passivant has left the defect's own atoms, and bonds to Al114, Al171 and Al180. In HSE06's charge 0 and −1 the named bond is still whole, and another has broken. With the passivant: In HSE06 these atoms have left their sites in the clean stack, by up to 2.2 Å: in charge +2 and +1, Ga96 and As103; in charge 0, As97, As102 and O246; in charge −1, As102 and O246; in charge −2, O246. The energies and levels of such a charge include that rearrangement. With the passivant: In HSE06's charge 0 the stack has rebonded well beyond the defect, and an atom over 5 Å away has moved by over 1 Å. Its energy and levels include that rearrangement.", "HSE06": 1.0, "HISS": 1.19, "TASK": 0.86, "r²SCAN": 0.68}, {"member": "Cl", "note": "In HSE06's charge 0 the passivant has left the defect's own atoms, and bonds to Al135. In HSE06's charge −1 the passivant has left the defect's own atoms, and bonds to Al135. With the passivant: In HSE06 these atoms have left their sites in the clean stack, by up to 1.6 Å: in charge +2, +1, 0 and −1, As100. The energies and levels of such a charge include that rearrangement. With the passivant: In charge −1 the atoms ended in different forms in HSE06 and r²SCAN, so part of their difference is one of structure.", "HSE06": 0.12, "HISS": 0.28, "TASK": 0.04, "r²SCAN": -0.04}, {"member": "F", "note": "In HSE06's charge +1 the passivant has left the defect's own atoms, and bonds to Al117 and Al119. In HSE06's charge 0 the passivant has left the defect's own atoms, and bonds to Al114 and Al210. In HSE06's charge −1 the passivant has left the defect's own atoms, and bonds to Al114 and Al210. With the passivant: In HSE06 these atoms have left their sites in the clean stack, by up to 1.6 Å: in charge +1, 0 and −1, As100. The energies and levels of such a charge include that rearrangement.", "HSE06": -0.1, "HISS": 0.1, "TASK": -0.22, "r²SCAN": -0.27}, {"member": "H and OH", "note": "In HSE06 these two charges are never the lowest together. With the passivant: In HSE06 these atoms have left their sites in the clean stack, by up to 1.5 Å: in charge 0, As100. The energies and levels of such a charge include that rearrangement.", "HSE06": 2.14, "HISS": 2.49, "TASK": 2.15, "r²SCAN": 1.83}, {"member": "N", "note": "With the passivant: In HSE06 these atoms have left their sites in the clean stack, by up to 1.7 Å: in charge +1, As100 and As103; in charge 0, As100. The energies and levels of such a charge include that rearrangement. With the passivant: In charge −1 the atoms ended in different forms in HSE06 and r²SCAN, so part of their difference is one of structure.", "HSE06": 0.26, "HISS": 0.58, "TASK": -0.28, "r²SCAN": 0.07}, {"member": "O", "note": "In HSE06 these two charges are never the lowest together. In HSE06's charge −1 the passivant has left the defect's own atoms, and bonds to In95 and Al171. In HSE06's charge −2 the passivant has left the defect's own atoms, and bonds to In95, Al171 and Al180. With the passivant: In HSE06's charge −2 every held start rebonded, so that the defect left the site at which it was made, or spread into the glass. A level to a charge that stayed includes that rearrangement, which needn't be undone when the carrier returns. With the passivant: In r²SCAN charge −1 lies 1.04 eV lower, by its relaxation alone, once the defect has moved to a site nearby, which isn't counted here. With the passivant: In HSE06 these atoms have left their sites in the clean stack, by up to 1.6 Å: in charge 0 and −1, As103. The energies and levels of such a charge include that rearrangement. With the passivant: In charge 0 the atoms ended in different forms in HSE06 and r²SCAN, so part of their difference is one of structure.", "HSE06": 1.31, "HISS": 1.56, "TASK": 0.89, "r²SCAN": 0.93}, {"member": "S", "note": "In HSE06 these two charges are never the lowest together. In HSE06's charge +2 the passivant has left the defect's own atoms, and bonds to In95, Ga96 and Al171. In HSE06's charge +1 the passivant has left the defect's own atoms, and bonds to In95, Ga96 and Al171. In HSE06's charge 0 the passivant has left the defect's own atoms, and bonds to In95, Ga96 and Al171. With the passivant: In HSE06 these atoms have left their sites in the clean stack, by up to 4.0 Å: in charge +2 and +1, As103; in charge 0, As103 and As104. The energies and levels of such a charge include that rearrangement.", "HSE06": 1.05, "HISS": 1.13, "TASK": 1.05, "r²SCAN": 0.93}], "agreement": {"margin": 0.05, "HISS against HSE06": {"on_each_member's_sign": {"agree": 6, "disagree": 1}, "on_each_pair's_order": {"agree": 20, "disagree": 0, "too_close_to_tell": 1}, "mean_difference": 0.221, "mean_absolute_difference_as_percent_of_the_mean_size": 25.9, "mean_absolute_difference_in_changes_between_members_as_percent_of_their_mean_size": 12.0}, "TASK against HSE06": {"on_each_member's_sign": {"agree": 5, "disagree": 1, "too_close_to_tell": 1}, "on_each_pair's_order": {"agree": 16, "disagree": 3, "too_close_to_tell": 2}, "mean_difference": -0.184, "mean_absolute_difference_as_percent_of_the_mean_size": 21.9, "mean_absolute_difference_in_changes_between_members_as_percent_of_their_mean_size": 25.8}, "r²SCAN against HSE06": {"on_each_member's_sign": {"agree": 6, "disagree": 0, "too_close_to_tell": 1}, "on_each_pair's_order": {"agree": 19, "disagree": 0, "too_close_to_tell": 2}, "mean_difference": -0.236, "mean_absolute_difference_as_percent_of_the_mean_size": 27.6, "mean_absolute_difference_in_changes_between_members_as_percent_of_their_mean_size": 12.5}}}, {"quantity": "the level 0/−2 with the passivant, in eV over the valence edge of In₀.₅Ga₀.₅As", "methods_and_checks": ["Plane-wave PAW DFT, with waves that fade out about a cutoff of 510 eV and end at 561, the one k-point (¼, ¼, ¼) and 0.01 eV of Gaussian smearing. The meta-GGA r²SCAN and the screened hybrid HSE06 each relaxed all the atoms, at a fixed lattice. The learned potential PET-MAD proposed the forms. Each defect is in its lowest held charge, and a group such as OH is whole unless a note says otherwise. A layer's band edges are calculated apart, in the same functional on a k-mesh, and lined up by the potential at its inner atoms. They are the bulk material's, and lack a thin layer's confinement, though a monolayer's are those of the lone sheet. A crystal's have r²SCAN's shift from spin–orbit coupling, which nothing else has, and a glass's lie in the tails of its bands. Against 10 measured activation energies of H₂'s reaction with dangling bonds and of the H's loss, with zero-point terms, HSE06 was 0.35 eV off on average (16% of their size). That missed our marks, but beat predicting no change between like cases. The others' mean misses were: HISS 0.36 eV (17%), r²SCAN 0.39 eV (18%). At the Si and Ge of a channel, its barriers counted from H₂ in the gas were on average 0.33 eV too low (21%), and its energies to free an H atom 0.48 eV too high (18%). Some of the measured barriers count from H₂ dissolved in the oxide, which could move that first error by 0.1 eV (6%) either way. Those are all in Si, SiGe, SiC or SiO₂, and no other material's, passivant's or step's energy was checked. r²SCAN's anharmonic X–H stretches were on average 2.6% from 12 measured ones, some of them on free surfaces. That failed our check, as it did no better between like cases than predicting no change. Against 10 measured levels of dangling bonds at Si and SiC under SiO₂, HSE06 was 0.58 eV off on average (28% of the gap). That failed our check, as it did no better between like cases than predicting no change. On Si its +1/0 levels were on average 0.31 eV too low (28%), and its 0/−1 levels 0.13 eV too high (12%). On SiC those of a C adatom over a second-layer C, which may not be the measured centre, were 2.01 eV too high (62%). Against 46 measured levels of main-group defects in bulk crystals, placed in the middle of such stacks' channels, HSE06 gave a value for 43, and was 0.13 eV off on average (7% of the gap). That missed our marks, but beat predicting no change between like cases. Against 24 measured levels of transition metals placed likewise, HSE06 was 0.18 eV off on average (13% of the gap). That passed our check. Against 9 measured levels in insulators, which are less surely assigned, HSE06 gave a value for 7, and was 0.54 eV off on average (8% of the insulator's calculated gap), mostly too low. That missed our marks, but beat predicting no change between like cases. Against 36 measured valence offsets at insulators, HSE06 was 0.73 eV off on average (36% of their size), mostly too low. That missed our marks, but beat predicting no change between like cases. HSE06's isotropic hyperfine couplings were a median of 22% from 9 measured ones. That missed our marks, but beat predicting no change between like cases. For Al₂O₃ on As-terminated In₀.₅Ga₀.₅As(001), the HSE06 barrier for holes from In₀.₅Ga₀.₅As into amorphous Al₂O₃, as a mean over its interfaces, is 1.17 eV (44%) over one laboratory's measurement. For Al₂O₃ on As-terminated In₀.₅Ga₀.₅As(001), the HSE06 barrier for electrons from the valence edge of In₀.₅Ga₀.₅As into amorphous Al₂O₃, as a mean over its interfaces, is 1.76 eV (52%) under the median of 2 laboratories' measurements. On Al₂O₃ on As-terminated In₀.₅Ga₀.₅As(001): Its faces' As was allowed to bond to the film's metal but not to O, which sets a large dipole. Seven As atoms there are threefold. In HSE06 the film's bands, and probably its defects' levels with them, lie 1.7 eV lower against the channel than on a cation-terminated (001) face, and the barrier for electrons is 1.1 eV in place of 2.8. Measured barriers are nearer the latter."], "members": [{"member": "2 F", "note": "In HSE06's charge +2 the passivant has left the defect's own atoms, and bonds to Ga96, Al171 and Al225. In HSE06's charge +1 the passivant has left the defect's own atoms, and bonds to Ga96, Al171 and Al225. In HSE06's charge 0 the passivant has left the defect's own atoms, and bonds to Al114 and Al180. In HSE06's charge −1 the passivant has left the defect's own atoms, and bonds to Al114 and Al180. In HSE06's charge −2 the passivant has left the defect's own atoms, and bonds to Al114, Al171 and Al180. In HSE06's charge 0 and −1 the named bond is still whole, and another has broken. With the passivant: In HSE06 these atoms have left their sites in the clean stack, by up to 2.2 Å: in charge +2 and +1, Ga96 and As103; in charge 0, As97, As102 and O246; in charge −1, As102 and O246; in charge −2, O246. The energies and levels of such a charge include that rearrangement. With the passivant: In HSE06's charge 0 the stack has rebonded well beyond the defect, and an atom over 5 Å away has moved by over 1 Å. Its energy and levels include that rearrangement.", "HSE06": 0.69, "HISS": 0.86, "TASK": 0.4, "r²SCAN": 0.43}, {"member": "H and F", "note": "In HSE06's charge +2 the named bond is still whole, and another has broken. With the passivant: In HSE06 these atoms have left their sites in the clean stack, by up to 1.7 Å: in charge +2, As97 and As102; in charge +1 and 0, As100. The energies and levels of such a charge include that rearrangement. With the passivant: In charge +1 the atoms ended in different forms in HSE06 and r²SCAN, so part of their difference is one of structure.", "HSE06": 1.19, "HISS": 1.38, "TASK": 1.12, "r²SCAN": 0.97}, {"member": "H and OH", "note": "With the passivant: In HSE06 these atoms have left their sites in the clean stack, by up to 1.5 Å: in charge 0, As100. The energies and levels of such a charge include that rearrangement.", "r²SCAN": 0.99}, {"member": "O", "note": "In HSE06's charge −1 the passivant has left the defect's own atoms, and bonds to In95 and Al171. In HSE06's charge −2 the passivant has left the defect's own atoms, and bonds to In95, Al171 and Al180. With the passivant: In HSE06's charge −2 every held start rebonded, so that the defect left the site at which it was made, or spread into the glass. A level to a charge that stayed includes that rearrangement, which needn't be undone when the carrier returns. With the passivant: In r²SCAN charge −1 lies 1.04 eV lower, by its relaxation alone, once the defect has moved to a site nearby, which isn't counted here. With the passivant: In HSE06 these atoms have left their sites in the clean stack, by up to 1.6 Å: in charge 0 and −1, As103. The energies and levels of such a charge include that rearrangement. With the passivant: In charge 0 the atoms ended in different forms in HSE06 and r²SCAN, so part of their difference is one of structure.", "HSE06": 0.18, "TASK": 0.0, "r²SCAN": -0.09}, {"member": "S", "note": "In HSE06's charge +2 the passivant has left the defect's own atoms, and bonds to In95, Ga96 and Al171. In HSE06's charge +1 the passivant has left the defect's own atoms, and bonds to In95, Ga96 and Al171. In HSE06's charge 0 the passivant has left the defect's own atoms, and bonds to In95, Ga96 and Al171. With the passivant: In HSE06 these atoms have left their sites in the clean stack, by up to 4.0 Å: in charge +2 and +1, As103; in charge 0, As103 and As104. The energies and levels of such a charge include that rearrangement.", "HSE06": 0.86, "HISS": 0.97, "TASK": 0.76, "r²SCAN": 0.7}]}, {"quantity": "the level −1/−2 with the passivant, in eV over the valence edge of In₀.₅Ga₀.₅As", "methods_and_checks": ["Plane-wave PAW DFT, with waves that fade out about a cutoff of 510 eV and end at 561, the one k-point (¼, ¼, ¼) and 0.01 eV of Gaussian smearing. The meta-GGA r²SCAN and the screened hybrid HSE06 each relaxed all the atoms, at a fixed lattice. The learned potential PET-MAD proposed the forms. Each defect is in its lowest held charge, and a group such as OH is whole unless a note says otherwise. A layer's band edges are calculated apart, in the same functional on a k-mesh, and lined up by the potential at its inner atoms. They are the bulk material's, and lack a thin layer's confinement, though a monolayer's are those of the lone sheet. A crystal's have r²SCAN's shift from spin–orbit coupling, which nothing else has, and a glass's lie in the tails of its bands. Against 10 measured activation energies of H₂'s reaction with dangling bonds and of the H's loss, with zero-point terms, HSE06 was 0.35 eV off on average (16% of their size). That missed our marks, but beat predicting no change between like cases. The others' mean misses were: HISS 0.36 eV (17%), r²SCAN 0.39 eV (18%). At the Si and Ge of a channel, its barriers counted from H₂ in the gas were on average 0.33 eV too low (21%), and its energies to free an H atom 0.48 eV too high (18%). Some of the measured barriers count from H₂ dissolved in the oxide, which could move that first error by 0.1 eV (6%) either way. Those are all in Si, SiGe, SiC or SiO₂, and no other material's, passivant's or step's energy was checked. r²SCAN's anharmonic X–H stretches were on average 2.6% from 12 measured ones, some of them on free surfaces. That failed our check, as it did no better between like cases than predicting no change. Against 10 measured levels of dangling bonds at Si and SiC under SiO₂, HSE06 was 0.58 eV off on average (28% of the gap). That failed our check, as it did no better between like cases than predicting no change. On Si its +1/0 levels were on average 0.31 eV too low (28%), and its 0/−1 levels 0.13 eV too high (12%). On SiC those of a C adatom over a second-layer C, which may not be the measured centre, were 2.01 eV too high (62%). Against 46 measured levels of main-group defects in bulk crystals, placed in the middle of such stacks' channels, HSE06 gave a value for 43, and was 0.13 eV off on average (7% of the gap). That missed our marks, but beat predicting no change between like cases. Against 24 measured levels of transition metals placed likewise, HSE06 was 0.18 eV off on average (13% of the gap). That passed our check. Against 9 measured levels in insulators, which are less surely assigned, HSE06 gave a value for 7, and was 0.54 eV off on average (8% of the insulator's calculated gap), mostly too low. That missed our marks, but beat predicting no change between like cases. Against 36 measured valence offsets at insulators, HSE06 was 0.73 eV off on average (36% of their size), mostly too low. That missed our marks, but beat predicting no change between like cases. HSE06's isotropic hyperfine couplings were a median of 22% from 9 measured ones. That missed our marks, but beat predicting no change between like cases. For Al₂O₃ on As-terminated In₀.₅Ga₀.₅As(001), the HSE06 barrier for holes from In₀.₅Ga₀.₅As into amorphous Al₂O₃, as a mean over its interfaces, is 1.17 eV (44%) over one laboratory's measurement. For Al₂O₃ on As-terminated In₀.₅Ga₀.₅As(001), the HSE06 barrier for electrons from the valence edge of In₀.₅Ga₀.₅As into amorphous Al₂O₃, as a mean over its interfaces, is 1.76 eV (52%) under the median of 2 laboratories' measurements. On Al₂O₃ on As-terminated In₀.₅Ga₀.₅As(001): Its faces' As was allowed to bond to the film's metal but not to O, which sets a large dipole. Seven As atoms there are threefold. In HSE06 the film's bands, and probably its defects' levels with them, lie 1.7 eV lower against the channel than on a cation-terminated (001) face, and the barrier for electrons is 1.1 eV in place of 2.8. Measured barriers are nearer the latter."], "members": [{"member": "2 F", "note": "In HSE06 these two charges are never the lowest together. In HSE06's charge +2 the passivant has left the defect's own atoms, and bonds to Ga96, Al171 and Al225. In HSE06's charge +1 the passivant has left the defect's own atoms, and bonds to Ga96, Al171 and Al225. In HSE06's charge 0 the passivant has left the defect's own atoms, and bonds to Al114 and Al180. In HSE06's charge −1 the passivant has left the defect's own atoms, and bonds to Al114 and Al180. In HSE06's charge −2 the passivant has left the defect's own atoms, and bonds to Al114, Al171 and Al180. In HSE06's charge 0 and −1 the named bond is still whole, and another has broken. With the passivant: In HSE06 these atoms have left their sites in the clean stack, by up to 2.2 Å: in charge +2 and +1, Ga96 and As103; in charge 0, As97, As102 and O246; in charge −1, As102 and O246; in charge −2, O246. The energies and levels of such a charge include that rearrangement. With the passivant: In HSE06's charge 0 the stack has rebonded well beyond the defect, and an atom over 5 Å away has moved by over 1 Å. Its energy and levels include that rearrangement.", "HISS": 0.52, "TASK": -0.07, "r²SCAN": 0.17}, {"member": "H and OH", "note": "In HSE06 these two charges are never the lowest together. With the passivant: In HSE06 these atoms have left their sites in the clean stack, by up to 1.5 Å: in charge 0, As100. The energies and levels of such a charge include that rearrangement.", "r²SCAN": 0.14}, {"member": "O", "note": "In HSE06 these two charges are never the lowest together. In HSE06's charge −1 the passivant has left the defect's own atoms, and bonds to In95 and Al171. In HSE06's charge −2 the passivant has left the defect's own atoms, and bonds to In95, Al171 and Al180. With the passivant: In HSE06's charge −2 every held start rebonded, so that the defect left the site at which it was made, or spread into the glass. A level to a charge that stayed includes that rearrangement, which needn't be undone when the carrier returns. With the passivant: In r²SCAN charge −1 lies 1.04 eV lower, by its relaxation alone, once the defect has moved to a site nearby, which isn't counted here. With the passivant: In HSE06 these atoms have left their sites in the clean stack, by up to 1.6 Å: in charge 0 and −1, As103. The energies and levels of such a charge include that rearrangement. With the passivant: In charge 0 the atoms ended in different forms in HSE06 and r²SCAN, so part of their difference is one of structure.", "HSE06": -0.95, "HISS": -0.84, "TASK": -0.89, "r²SCAN": -1.12}, {"member": "S", "note": "In HSE06 these two charges are never the lowest together. In HSE06's charge +2 the passivant has left the defect's own atoms, and bonds to In95, Ga96 and Al171. In HSE06's charge +1 the passivant has left the defect's own atoms, and bonds to In95, Ga96 and Al171. In HSE06's charge 0 the passivant has left the defect's own atoms, and bonds to In95, Ga96 and Al171. With the passivant: In HSE06 these atoms have left their sites in the clean stack, by up to 4.0 Å: in charge +2 and +1, As103; in charge 0, As103 and As104. The energies and levels of such a charge include that rearrangement.", "HSE06": 0.67, "HISS": 0.82, "TASK": 0.47, "r²SCAN": 0.48}]}]}